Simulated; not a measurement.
{"fragment": "F", "formula": "F", "covered_by": "F*, 16 in the cell, or 10.9 a nm²", "face": "θ-CuAl₂(001)", "about": "Part of a network of reactions for the thermal atomic layer deposition of CuAl2 on itself. The slab was cut from the crystal at rev-vdW-DF2's lattice (a = 6.044, c = 4.870 Å), and is 7.1 Å thick, with its lowest 55% of atoms held and Al outermost. In rev-vdW-DF2 it had the lowest surface energy of 29 endings of 9 low-index faces that aren't polar, each in its smallest cell, at chemical potentials midway between those of the film's equilibria with its two neighbouring solids. In rev-vdW-DF2's tests of this slab with Cl, CO and an adatom, a finer k-mesh than the energies' moved an energy of adsorption by up to 0.07 eV (5.8%), a wider cell (where the site was the same) by 0.02 eV (1.8%), and more held layers by 0.10 eV (8.0%), where the percentages are of those energies' mean size. The film is taken to be this form of the crystal, though it may grow in another, or be amorphous.", "method": "Plane-wave PAW DFT in our DFT code. rev-vdW-DF2 made the structures and vibrations, from starts that learned potentials proposed, and r²SCAN+rVV10, optB88-vdW and RPBE are single points on those structures. optB88-vdW is close kin to rev-vdW-DF2, so their agreement shows little. RPBE has no dispersion, so it binds large fragments too weakly, to the slab and to each other. A star marks what is adsorbed. Energies are electronic, with no zero-point energy unless they say so. PET-MAD ran with D3 dispersion. The slab is Al64Cu24, with its lowest 48 atoms held, in a cell of 1.46 nm² by 22.5 Å, with a dipole correction. Its k-mesh is 3×3 for structures and 3×3 for energies, which are extrapolated from a Gaussian smearing of 0.2 eV. Each energy had a search for lower electronic states. rev-vdW-DF2's also tested for a magnet, and the other methods have spin only where it found one. In a bond or a structure the slab's atoms are marked (s) and the layer's (l), and z is from the slab's highest atom under the layer alone. Atoms count as bonded within 1.22 times the sum of their covalent radii plus 0.1 Å, and hollows of different stacking aren't told apart. Wavenumbers are with the slab held still, so by the reduced mass the stretch of a bond to one of its atoms is too low, by up to about half where that atom is much the lighter. The layer is held still too, so the stretch of a heavy atom's bond to one of its light atoms can be several times too low. The layer's copies are spectators, and whatever the equation names is added to them. Every structure has that same count, which stay whole on the slab but are arranged anew, and its energy is taken against the layer alone, as its own search arranged it, which needn't be the lowest way. What is added can squeeze the spectators into the rest of a small cell, which can cost more than on a wide face at this coverage. Only a metal atom that is added, bare or in a complex, may bond to spectators, and not if one of its ligands is their like. Any other bond to one counts as another species, and so as another step. Whether such a layer would form, or last at a process's temperature, isn't tested here.", "the_layer_alone_in_rev-vdW-DF2": {"copies_by_their_bonds": {"F to 2 Al": 14, "F to 1 Al": 2}, "it_rebuilds_the_face": "It moves atoms of the slab by up to about 1.5 Å."}, "known_errors": ["Against 9 binding energies of H, O and small molecules on Ru, Rh and Ir, derived from measurements, the mean absolute error was 0.33 eV (29% of the mean size) in rev-vdW-DF2, 0.49 (43%) in r²SCAN+rVV10, 0.33 (29%) in optB88-vdW and 0.29 (25%) in RPBE. In rev-vdW-DF2, all of them were too strong. RPBE's error is mostly that of NH₃ and two alkanes, which it binds too weakly or not at all. In rev-vdW-DF2, 7 differences between them of over 0.2 eV (0.61 on average) were 25% off, and 100% had the right sign. So rev-vdW-DF2 missed our pass mark (0.2 eV and 25%, with differences under 50% off and 85% right in sign). Trends between faces are barely tested. No measured case had a halogen, a precursor or a large ligand, or was on Mo or a compound.", "That check is of clean faces. Among spectators only two values were checked, water's binding among O on Ru and CO's barrier to burning among O on Rh (with 0.44 of a layer, against the measured 0.5), and the mean absolute error was 0.18 eV (20% of the mean size) in rev-vdW-DF2, 0.33 (37%) in r²SCAN+rVV10, 0.18 (21%) in optB88-vdW and 0.27 (30%) in RPBE. These are too few for a pass.", "A lower arrangement may exist. A fragment that is no step's reactant has seldom had such a start.", "Of 161 random states and tops on covered faces, a search twice as long from another seed found one lower by over 0.1 eV for 29 (18%), by 1.12 eV at most, and only a higher one for 25. It found one for 1 of the 2 that had none.", "In 14 random cases with no spin in the narrower cells, VASP's r²SCAN+rVV10 gave the saddles' heights over their two ends within 0.008 eV of this program's on average (1.0% of their mean size), and 0.04 eV at worst."], "search": "The learned potential PET-MAD relaxed 56 starts, and then 48 changes to the lowest. Some were set aside, as one of the slab's atoms left its site (3 starts). Another learned potential relaxed the lowest again. DFT relaxed 3 of the proposed structures.", "reaction": "F(g) → F*", "its_energy_eV": {"covered": {"rev-vdW-DF2": -6.51, "r²SCAN+rVV10": -7.03, "optB88-vdW": -6.44, "RPBE": -5.79, "range": "1.24 eV, 19% of their mean size (0.59 eV without RPBE)", "signs": "agree"}, "clean": {"rev-vdW-DF2": -5.63, "r²SCAN+rVV10": -5.46, "optB88-vdW": -5.67, "RPBE": -5.24}}, "rise_from_the_clean_face_eV": {"rev-vdW-DF2": -0.87, "r²SCAN+rVV10": -1.58, "optB88-vdW": -0.77, "RPBE": -0.55, "range": "1.03 eV, 109% of their mean size (0.81 eV without RPBE)", "signs": "agree"}, "in_rev-vdW-DF2": {"bonded": "F to 2 Al", "bonded_on_the_clean_face": "F to 1 Al", "bonds_to_the_slab_Å": {"F1–Al(s)": [1.8, 1.92]}, "bader_charge_e": "not given, as its basins were doubtful", "work_function_eV": {"the_layer_alone": 4.76, "with_it": 4.15}, "wavenumbers_cm-1": "229 308 430", "to_the_nearest_spectators_Å": ["F1–F(l) 2.42", "F1–F(l) 2.53", "F1–F(l) 2.71"], "structure_Å": "F1 0.00 0.00 0.88; Al(s) -1.68 0.46 0.08; Al(s) 1.42 -0.67 0.01; F(l) -1.79 -1.44 0.10; F(l) -1.46 2.07 0.95; F(l) 2.69 0.32 0.88"}, "notes_on_the_results": {"doubts": ["F*, with the layer, moves an atom of the slab by about 2.02 Å, so it doesn't simply lie on the face as that was cut."]}, "run_times": ["a search for a fragment's layers with the learned potential PET-MAD (112 atoms): 1,731 s on 16 vCPUs (AMD EPYC).", "anneals by molecular dynamics, and relaxations with a learned potential, and not DFT (104 atoms): 91 s on one shared H100.", "relaxations with a learned potential, and not DFT, 2 runs (104 to 105 atoms): 2 s each on one shared H100.", "rev-vdW-DF2 relaxation of a slab in our DFT code, 8 runs (104 to 105 atoms): 76 to 371 s each on 16 vCPUs (AMD EPYC, Intel Xeon).", "rev-vdW-DF2 single point on a slab in our DFT code, with a search for lower electronic states, 3 runs (104 to 105 atoms): 37 to 679 s each on 16 vCPUs (AMD EPYC, Intel Xeon).", "a search for a fragment's poses with the learned potential PET-MAD (89 atoms): 46 s on 16 vCPUs (AMD EPYC).", "a search for a fragment's poses among spectators with the learned potential PET-MAD (105 atoms): 924 s on 16 vCPUs (Intel Xeon).", "r²SCAN+rVV10 single point on a slab in our DFT code, with a search for lower electronic states, 2 runs (104 to 105 atoms): 138 to 370 s each on 16 vCPUs (AMD EPYC, Intel Xeon).", "optB88-vdW single point on a slab in our DFT code, with a search for lower electronic states, 2 runs (104 to 105 atoms): 37 to 166 s each on 16 vCPUs (AMD EPYC, Intel Xeon).", "RPBE single point on a slab in our DFT code, with a search for lower electronic states, 2 runs (104 to 105 atoms): 36 to 52 s each on 16 vCPUs (AMD EPYC, Intel Xeon).", "rev-vdW-DF2 force constants of an adsorbate by finite differences in our DFT code (105 atoms): 234 s on 16 vCPUs (Intel Xeon)."]}